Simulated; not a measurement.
{"formula": "BaAl2O4", "space_group": "P6_322", "property": "vacancy", "of": {"defect": "Ba vacancy", "charge": 0}, "method": {"name": "r²SCAN supercell, relaxed in a fixed cell", "program": "dft", "known_error": "In 25 pure metals the vacancy's energy was 0.3 eV from the measured one on average and up to 1.1 eV off, and five vacancies other than O's in compounds with a gap were 0.2 to 1.1 eV too low; no alloy or metallic compound was checked, and of magnetic compounds only two oxides, whose O vacancies were 0.3 and 0.9 eV too high."}, "notes": ["It is in a supercell of 84 atoms that repeats every 10.3 Å.", "In the compound the chemical potential of Ba is at most its element's, and wherever it is lower, the vacancy costs less by as much.", "Only the neutral defect was calculated, though in a crystal with a gap a charged one may cost less.", "The remaining notes are on the crystal's structure and ground state.", "The gap in r²SCAN is typically 20 to 30% too narrow, by our tests."], "caution": "Some of these results are doubtful; see the notes after them.", "structure": {"cell": {"a": 5.203, "c": 8.895}, "sites": [["Ba", "2b", 0, 0, 0.25], ["Al", "4f", "1/3", "2/3", 0.0541], ["O", "2c", "1/3", "2/3", 0.25], ["O", "6g", 0.6463, 0, 0]], "relaxed_in": "r²SCAN", "starting_structure": "a calculated one from the Materials Project"}, "values": {"formation_energy_with_its_atom_put_in_its_element_eV": 10.4, "the_same_with_no_atom_moved_eV": 11.24, "element_as": "bcc Ba (space group Im-3m)", "change_of_net_moment_muB": 2.0}, "ground_state": {"method": "r²SCAN", "program": "dft", "energy_above_hull_meV_per_atom": 0, "magnetic_order": "none"}, "notes_on_the_results": {"notes": ["Relaxing moves the nearest atoms: 9 O by between 0.06 Å inwards and 0.36 Å outwards.", "The crystal's gap in r²SCAN is 4.54 eV, and the vacancy leaves 2.0 empty states about 0.1 eV above the valence band.", "Many real oxides, nitrides and halides trap a hole on one or two anions beside a cation's vacancy, and a functional without exact exchange tends to spread it. So such a vacancy's empty levels may lie much deeper in the gap, and nothing here shows that it is a shallow acceptor.", "The vacancy is set against the supercell relaxed without it, which lies 0.14 eV under the undistorted crystal. A learned potential (PET-OMat) finds the crystal itself ready to distort, as DFT does, so DFT started from the undistorted crystal. There was no general search for other minima, and one may be lower. Two further starting structures for DFT had a new bond between two of the vacancy's anions. Those gave no clearly lower form. Also relaxed: the same site from a starting structure with bonded anions, 1.59 eV higher (its largest move is O's 0.85 Å and its shortest new contact is O–O at 1.56 Å); the same site from a starting structure with bonded anions, 2.11 eV higher (its largest move is O's 1.69 Å and its shortest new contact is O–O at 1.50 Å)."]}, "run_times": {"this_property": ["The learned potential PET-OMat, relaxations of a supercell with a vacancy (83 atoms, 1 defect position): 2.8 min on 16 vCPUs (AMD EPYC).", "r²SCAN relaxation in a fixed cell, 5 runs (6 k-points): from 42 s (84 atoms, 8 steps) to 67 s (83 atoms, spin-polarised, 5 steps) on 16 vCPUs (AMD EPYC), summing to 4.5 min.", "r²SCAN single point, 11 runs: from 36 s (83 atoms, 6 k-points, spin-polarised) to 1.9 min (83 atoms, 18 k-points, spin-polarised) on 16 vCPUs (AMD EPYC), summing to 9.6 min.", "r²SCAN single point, 2 runs (14 atoms): 11 s (36 k-points) and 25 s (108 k-points) on 4 vCPUs (AMD EPYC).", "Together these used 4.5 vCPU-hours.", "Its runs, timed or not, include those on the perfect crystal, but not any shared ones behind its element's energy."]}}